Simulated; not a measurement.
{"formula": "PbOs(PO4)2", "space_group": "C2/m", "property": "Bader charges", "method": {"name": "r²SCAN, with Bader's analysis of the density", "program": "our DFT code", "known_error": "In our tests on over 100 crystals, our DFT code's and VASP's mean charges of an element differed by 0.01 e in the median, and by about 0.3 e at most, in perchlorates, where our DFT code's match a calculation with all the electrons."}, "notes": ["Sites are numbered by element in the order of the structure's list, and are given only where an element's atoms differ by 0.05 e or more.", "A Bader charge is not an oxidation state: in a salt it's usually smaller, and in an alloy it also counts how the atoms share the space.", "Our own script averages the atoms' charges, and gives any maximum of the density on a bond between two like atoms of a non-metal or metalloid to those atoms.", "The values leave out spin–orbit coupling.", "The remaining notes are on the crystal's structure and ground state.", "The magnetic orders were compared without spin–orbit coupling, which is strong on Os, and can change which is lowest.", "r²SCAN can choose the wrong magnetic order, or give one to a crystal that really has none."], "caution": "The crystal's structure or ground state is in some doubt; see the notes after the results.", "structure": {"cell": {"a": 8.039, "b": 5.218, "c": 7.553, "beta": 93.85}, "sites": [["Pb", "2a", 0, 0, 0], ["Os", "2c", 0, 0, 0.5], ["P", "4i", 0.3677, 0, 0.7128], ["O", "4i", 0.2408, 0, 0.5511], ["O", "4i", 0.3022, 0, 0.895], ["O", "8j", 0.0217, 0.2561, 0.303]], "relaxed_in": "r²SCAN", "starting_structure": "a calculated one from the Alexandria database"}, "values": {"mean_charges_e": {"Pb": 1.59, "Os": 2.19, "P": 3.87, "O": -1.44}, "charges_of_unlike_sites_e": {"O1": -1.4, "O2": -1.53, "O3": -1.41}, "mean_basin_volumes_Å3": {"Pb": 22.0, "Os": 11.7, "P": 2.9, "O": 14.7}}, "ground_state": {"method": "r²SCAN", "program": "our DFT code", "energy_above_hull_meV_per_atom": 17, "magnetic_order": "antiferromagnetic"}, "notes_on_the_results": {"notes": ["The remaining notes are on the crystal's structure and ground state.", "Without a U, the gap in r²SCAN of a compound with moments on an open d shell can be several times too narrow."]}, "run_times": {"this_property": ["Our DFT code, r²SCAN single point with Bader charges (24 atoms, 128 k-points, spin-polarised): 73 s on 16 vCPUs (Intel Xeon)."]}}